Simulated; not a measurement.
{"formula": "Sc5SbSe5", "space_group": "C2/m", "property": "optical response and colour of a metal", "method": {"name": "r²SCAN", "program": "dft", "known_error": "In our tests on 21 metals, its reflectance near 633 nm missed the measured one by 4 percentage points in the median, but by 19 to 28 in copper, TiN and AuAl₂, and in an earlier test by 38 in VN."}, "notes": ["The spectrum is that of independent particles, without local fields or spin–orbit coupling. The free electrons' damping isn't calculated, but taken as 0.1 eV. The transitions between bands are smeared by 0.1 eV, and their lifetimes, which would smooth peaks and dips, are left out.", "A reflectance is a flat surface's at normal incidence, and the colour is that of its mirror reflection in daylight. They and ε are means over polarisations. The film is free-standing and has that mean ε, and the sunlight is AM1.5G. The sphere is far smaller than the wavelength, and a value for a range is a mean over photon energy.", "The lowest plasmon is taken as the first energy at which ε₁ rises through zero with an ε₂ under 2, or under 5 if that zero is sharp. The strongest peak of energy loss can lie far higher. Over 8 eV ε₁ often grazes zero, so the plasmon can be many eV wide, and another zero could have counted. Its energy hasn't been tested against measurement."], "values": {"unscreened_plasma_energy_of_free_electrons_eV": 3.31, "least_unscreened_plasma_energy_over_polarisations_eV": 2.9, "polarisation_of_plasmon_and_onset": "in the direction in which the crystal conducts best", "lowest_plasmon_eV": 17.72, "interband_onset_eV": null, "reflectance_percent": {"450 nm": 32, "550 nm": 28, "633 nm": 24, "650 nm": 23}, "permittivity_at_633_nm": {"ε1": 7.0, "ε2": 3.5}, "interband_ε2": {"0.5 eV": 15, "0.75 eV": 7.4, "1 eV": 3.9, "1.25 eV": 2.3, "1.5 eV": 2.1, "2 eV": 3.4, "3 eV": 8.5, "5 eV": 7.2}, "colour_CIELAB": {"L*": 59, "a*": -2, "b*": -7, "C*": 7}, "sunlight_absorbed_by_an_opaque_piece_percent": 66, "daylight_through_a_10_nm_film_percent": 58, "width_of_hyperbolic_range_eV": 0.0, "absorption_of_a_small_sphere_in_water_um2_per_um3": {"400 to 700 nm": 9.0, "700 to 1350 nm": 14}, "mean_interband_ε2_from_800_to_2500_nm": 5.3}, "structure": {"cell": {"a": 12.305, "b": 5.545, "c": 7.801, "beta": 108.23}, "sites": [["Sc", "2a", 0, 0, 0], ["Sc", "4i", 0.3316, 0, 0.6544], ["Sc", "4i", 0.3342, 0, 0.1802], ["Sb", "2b", 0, 0.5, 0], ["Se", "2d", 0, 0.5, 0.5], ["Se", "4i", 0.1647, 0, 0.3344], ["Se", "4i", 0.1714, 0, 0.8391]], "relaxed_in": "r²SCAN", "starting_structure": "a calculated one from the Alexandria database"}, "ground_state": {"method": "r²SCAN", "program": "dft", "energy_above_hull_meV_per_atom": 38, "magnetic_order": "none"}, "notes_on_the_results": {"notes": ["The free electrons' plasma energy is 3.31 eV (3.6 along b, 3.4 at 40° from c and 2.9 at 22° from a). The plasmon is given for light polarised in the direction in which the crystal conducts best. That polarisation's ε₁ first rises through zero at 1.22 eV, but with an ε₂ of 2.7 that is too damped to count as a plasmon. With such a loss a zero counts only if its width is under a fifth of its energy, and this one's width is 0.32 eV. The lowest zero that is sharp, or has little loss, is the plasmon at 17.72 eV.", "Up to 8 eV, the mean ε₂ of the transitions between bands has a local peak of 9.6 at 3.4 eV. For light polarised in the direction in which the crystal conducts best, the ε₂ of the transitions between bands is already over 1 at 0.3 eV, the lowest energy that is looked at, so no onset is given. A clear window, in which it stays under 1 just above the plasmon, is looked for only where the plasmon lies under 5 eV.", "Between 0.5 and 5 eV, a small sphere of it in water absorbs with its most prominent peak at 1.11 eV, where its cross-section for each volume is 30 μm² per μm³ and ε is −2.7 + 3.4i for the polarisation that absorbs most. By 5 eV that cross-section has risen further, to 48. The sphere's plasmon needs ε₁ near −3.5 and a small ε₂.", "From 7.06 eV to 7.42 eV, ε₁ is negative for one polarisation and positive for another. But to count as hyperbolic it has to be larger in size than ε₂ in both, and no such range is 0.05 eV wide. Within that stretch it comes nearest at 7.32 eV, where ε is −0.25 + 5.5i perpendicular to the ab plane and 0.26 + 5.7i along a."]}, "run_times": {"this_property": ["r²SCAN single point with independent-particle optics (11 atoms, 240 k-points, 96 empty bands): 33 min on 16 vCPUs (AMD EPYC)."]}}